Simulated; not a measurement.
{"formula": "ZrPdSi", "space_group": "P2_1/m", "property": "band gap", "method": {"name": "HSE06, without phonons or spin–orbit coupling", "program": "dft", "known_error": "In our tests HSE06 closed several narrow gaps, of up to 0.3 eV, and an optical one of 0.75 eV. A zero can also be false where the real crystal has a lower symmetry."}, "caution": "The crystal's structure or ground state is in some doubt; see the notes after the results.", "structure": {"cell": {"a": 6.625, "b": 3.93, "c": 11.355, "beta": 90.09}, "sites": [["Zr", "2e", 0.022, 0.25, 0.2078], ["Zr", "2e", 0.5269, 0.25, 0.1214], ["Zr", "2e", 0.6554, 0.25, 0.4217], ["Pd", "2e", 0.0074, 0.25, 0.5905], ["Pd", "2e", 0.1451, 0.25, 0.959], ["Pd", "2e", 0.6352, 0.25, 0.7051], ["Si", "2e", 0.2396, 0.25, 0.414], ["Si", "2e", 0.2693, 0.25, 0.7495], ["Si", "2e", 0.7598, 0.25, 0.9169]], "relaxed_in": "r²SCAN", "starting_structure": "a calculated one from the Alexandria database"}, "values": {"band_gap_eV": 0.0}, "ground_state": {"method": "r²SCAN", "program": "dft", "energy_above_hull_meV_per_atom": 9, "band_gap_eV": 0.0, "magnetic_order": "none"}, "notes_on_the_results": {"notes": ["The valence and conduction bands overlap, by at least 0.55 eV.", "The remaining notes are on the crystal's structure and ground state.", "The crystal lies 9 meV per atom above another structure of this formula, one from the Materials Project in space group Pnma."]}, "run_times": {"this_property": ["HSE06 single point with band energies (18 atoms, 48 k-points, bands at 5 k-points): 58 s on 16 vCPUs (AMD EPYC)."]}}